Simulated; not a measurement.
{"series": "H adatoms on faces of Rh", "what_changes": "the face", "about": "These values are gathered from the members' own records, and the series may have further members that aren't given here. A pair of members is compared in the methods that have both. The methods disagree on it if two put it in opposite orders, each by more than any stated margin, and it's otherwise too close to tell if one is within that margin. Signs are counted likewise. A percentage is null where the mean size is within the margin. Agreement between methods doesn't show that they're right.", "quantities": [{"quantity": "barrier for hopping, in the easiest direction, in eV", "methods_and_checks": ["Plane-wave PAW in the DFT code. Sites and paths were searched on a learned potential that was corrected to each member's first method, and were converged in every semilocal one, while any hybrid's values are single points. A barrier for hopping is the highest saddle on the lowest route that was found from the adatom's lowest site to a copy of it, less that site's energy. On flat faces, mostly of metals, r²SCAN+rVV10's barriers have a median error of 26% against 87 measurements, which misses our mark of 20%."], "members": [{"member": "Rh(100)", "note": "Its own record lists a doubt.", "r²SCAN+rVV10": 0.062, "PBEsol": 0.031, "RPBE": 0.06}, {"member": "Rh(110)", "note": "Its own record lists a doubt.", "PBEsol": 0.13, "r²SCAN+rVV10": 0.181, "RPBE": 0.173}, {"member": "Rh(111)", "note": "Its own record lists a doubt.", "PBEsol": 0.121, "r²SCAN+rVV10": 0.114, "RPBE": 0.103}], "agreement": {"margin": 0.02, "all methods": {"on_each_member's_sign": {"agree": 3, "disagree": 0}, "on_each_pair's_order": {"agree": 2, "disagree": 0, "too_close_to_tell": 1}}, "PBEsol against r²SCAN+rVV10": {"on_each_member's_sign": {"agree": 3, "disagree": 0}, "on_each_pair's_order": {"agree": 2, "disagree": 0, "too_close_to_tell": 1}, "mean_difference": -0.025, "mean_absolute_difference_as_percent_of_the_mean_size": 24.9, "mean_absolute_difference_in_changes_between_members_as_percent_of_their_mean_size": 48.7}, "RPBE against r²SCAN+rVV10": {"on_each_member's_sign": {"agree": 3, "disagree": 0}, "on_each_pair's_order": {"agree": 3, "disagree": 0}, "mean_difference": -0.007, "mean_absolute_difference_as_percent_of_the_mean_size": 5.9, "mean_absolute_difference_in_changes_between_members_as_percent_of_their_mean_size": 7.6}}}, {"quantity": "adsorption energy, in eV", "methods_and_checks": ["Plane-wave PAW in the DFT code. Sites and paths were searched on a learned potential that was corrected to each member's first method, and were converged in every semilocal one, while any hybrid's values are single points. An adsorption energy is from the clean slab and the free atom, and is negative where the atom binds. Against 26 measured adsorption energies of metal atoms, nearly all on metals, r²SCAN+rVV10's median error is 26% (0.53 eV; always guessing the measured median gives 15%), and it binds too strongly in 21. That misses our mark of 10%."], "members": [{"member": "Rh(100)", "note": "Its own record lists a doubt.", "r²SCAN+rVV10": -2.974, "PBEsol": -3.025, "RPBE": -2.666}, {"member": "Rh(110)", "note": "Its own record lists a doubt.", "PBEsol": -2.932, "r²SCAN+rVV10": -2.833, "RPBE": -2.601}, {"member": "Rh(111)", "note": "Its own record lists a doubt.", "PBEsol": -3.05, "r²SCAN+rVV10": -2.954, "RPBE": -2.67}], "agreement": {"margin": 0.02, "all methods": {"on_each_member's_sign": {"agree": 3, "disagree": 0}, "on_each_pair's_order": {"agree": 2, "disagree": 0, "too_close_to_tell": 1}}, "PBEsol against r²SCAN+rVV10": {"on_each_member's_sign": {"agree": 3, "disagree": 0}, "on_each_pair's_order": {"agree": 2, "disagree": 0, "too_close_to_tell": 1}, "mean_difference": -0.082, "mean_absolute_difference_as_percent_of_the_mean_size": 2.8, "mean_absolute_difference_in_changes_between_members_as_percent_of_their_mean_size": 34.0}, "RPBE against r²SCAN+rVV10": {"on_each_member's_sign": {"agree": 3, "disagree": 0}, "on_each_pair's_order": {"agree": 2, "disagree": 0, "too_close_to_tell": 1}, "mean_difference": 0.275, "mean_absolute_difference_as_percent_of_the_mean_size": 9.4, "mean_absolute_difference_in_changes_between_members_as_percent_of_their_mean_size": 53.9}}}]}